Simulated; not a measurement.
{"formula": "MgAl10O16", "space_group": "R3m", "property": "surface energy and band edges", "of": {"face": "(1 0 -1 7)", "terminations": ["2 O (out of MgO4), with 2 Al at 0.25 Å, AlO (out of AlO3) at 0.62 Å, O at 0.75 Å, 2 O (out of AlO3) at 1.58 Å, Al at 1.78 Å, AlO2 (out of AlO4) at 2.08 Å and Al at 2.55 Å beneath it as cut", "2 O (out of AlO4), with 2 Al at 0.20 Å, AlO (out of AlO3) at 0.53 Å, O at 0.73 Å, 2 O (out of AlO3) at 1.55 Å, Al at 1.77 Å, MgO2 (out of MgO4) at 2.12 Å and Al at 2.62 Å beneath it as cut"]}, "method": {"name": "r²SCAN on a slab", "program": "dft"}, "notes": ["The cut isn't flat, but goes round some atoms.", "The cut breaks 13.3 Al–O (1.78 to 1.99 Å) and 1.2 Mg–O (1.92 Å) bonds per nm², for the two new faces together.", "The slab's two sides differ, so its energy and stress are their means, and any pair of numbers is in the order of the terminations.", "The slab is bare and stoichiometric. A learned potential (PET-OMat) chose its cut.", "The remaining notes are on the crystal's structure and ground state.", "The gap in r²SCAN is typically 20 to 30% too narrow, by our tests."], "caution": "Some of these results are doubtful; see the notes after them.", "structure": {"cell": {"a": 5.659, "c": 27.115}, "sites": [["Mg", "3a", 0, 0, 0.0002], ["Al", "3a", 0, 0, 0.1186], ["Al", "3a", 0, 0, 0.3121], ["Al", "3a", 0, 0, 0.5], ["Al", "3a", 0, 0, 0.6207], ["Al", "9b", 0.1613, 0.8387, 0.8894], ["Al", "9b", 0.168, 0.832, 0.3964], ["O", "3a", 0, 0, 0.1873], ["O", "3a", 0, 0, 0.4343], ["O", "3a", 0, 0, 0.6873], ["O", "3a", 0, 0, 0.9275], ["O", "9b", 0.1542, 0.8458, 0.2675], ["O", "9b", 0.1654, 0.8346, 0.7625], ["O", "9b", 0.1659, 0.8341, 0.5236], ["O", "9b", 0.1871, 0.8129, 0.0214]], "relaxed_in": "r²SCAN", "starting_structure": "a calculated one from the Materials Project", "slab": {"atoms": 162, "thickness_A": 18.2, "surface_cell": {"a": 5.66, "b": 14.85, "gamma": 101.0}}}, "values": {"mean_surface_energy_J_per_m2": null, "ionisation_energy_eV": null, "electron_affinity_eV": null}, "ground_state": {"method": "r²SCAN", "program": "dft", "energy_above_hull_meV_per_atom": 30, "magnetic_order": "none"}, "notes_on_the_results": {"notes": ["As cut, the slab has an electric field inside, from a polar cut or from charge that passes between its sides, and it wasn't relaxed. Another termination of this face needn't have one. Such a field tilts a slab's levels, and makes its energy depend on its thickness. So its figures are unreliable, and none is given as a value."], "on_the_method": {"known_error": "None applies, since it gives no value."}}, "run_times": {"this_property": ["The learned potential PET-OMat, first guess at the structure, which DFT may not use (27 atoms): 8 s on 4 vCPUs (Intel Xeon).", "The learned potential PET-OMat, screening and relaxations of candidate slabs, 6 runs: from 1.8 min (at most 128 atoms, 1 face) to 10 min (at most 128 atoms, 9 faces) on 16 vCPUs, summing to 27 min.", "r²SCAN single point, 19 runs: from 21 s (81 atoms, 16 k-points, cell with vacuum) to 9.4 min (162 atoms, 40 k-points, cell with vacuum) on 16 vCPUs (AMD EPYC), summing to 47 min.", "r²SCAN single point, 5 runs (27 atoms): from 11 s (48 k-points) to 41 s (64 k-points) on 4 vCPUs, summing to 2.2 min.", "r²SCAN relaxation in a fixed cell, 2 runs (4 k-points, cell with vacuum): 45 s (108 atoms, 6 steps) and 2.1 min (162 atoms, 11 steps) on 16 vCPUs (AMD EPYC).", "r²SCAN single point with band energies (162 atoms, 9 k-points, bands at 14 k-points, cell with vacuum): 3.1 min on 16 vCPUs (AMD EPYC).", "r²SCAN single point with band energies, 2 runs (27 atoms, bands at 1 k-point): 8 s (25 k-points) and 8 s (32 k-points) on 4 vCPUs (AMD EPYC).", "HSE06 single point with band energies (27 atoms, 25 k-points, bands at 1 k-point): 18 s on 16 vCPUs (AMD EPYC).", "HSE06 single point (108 atoms, 4 k-points, cell with vacuum): 1.8 h on 16 vCPUs (Intel Xeon).", "Together these used 51 vCPU-hours.", "These runs were for 7 cuts of its faces together."]}}